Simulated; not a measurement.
{"formula": "Er3CuSiS7", "space_group": "P6_3", "property": "relaxed structure and formation energy", "method": {"name": "r²SCAN", "program": "our DFT code", "known_error": "On compounds of trivalent lanthanides with 4f in the core in our tests, it missed measured volumes by 1.5% and five formation enthalpies by 0.1 eV per atom on average. Its competing phases and elements may have used any of our builds. Put on one zero, their energies agreed within 0.13 meV per atom in nine of ten, but about one magnetic run in fifty ended in another state."}, "notes": ["A learned potential took the relaxation's first steps, and DFT finished it. No distortion of lower symmetry was looked for, except any that an order of spins or orbitals brings, so the crystal may be unstable against one.", "The hull is built from a list of measured and predicted phases of these elements, in the same method. Most of those were relaxed by a learned potential and then loosely by DFT, which in a few left the potential's cell as it was.", "A label such as S1 counts that element's sites, in the structure's order.", "Our list of phases has no other structure of this formula, so none was compared.", "Er is calculated as trivalent, with its 4f electrons held in the core, so their moment and levels are left out. Its PAW file is pslibrary's, regenerated with an added f projector that was set by agreement with VASP.", "Holding 4f in the core leaves false steps in formation energy from one lanthanide to the next. The energy above the hull mostly cancels these steps. A frozen 4f shell overstates the lanthanides' contraction. In our r²SCAN tests against measured cells, insulators' volumes were typically 2% too large with Pr or Nd and 1 to 2% too small with Dy to Tm, against 0.5% too large with Y, La or Lu.", "r²SCAN puts Cu's and Ag's filled d levels too high, so such a compound's gap is typically 0.6 to 1.1 eV too narrow, and can close."], "values": {"formation_energy_eV_per_atom": -1.754, "energy_above_hull_meV_per_atom": 0, "band_gap_eV": 2.18, "gap_is_direct": false, "least_direct_gap_eV": 2.41, "density_g_per_cm3": 5.77, "volume_Å3_per_atom": 19.61, "magnetic_order_without_4f_moments": "none", "dimensions_of_bonding": 3, "is_polar": true, "nearest_neighbours_Å": {"Si–S": 2.1, "Cu–S": 2.22, "Er–S": 2.72}, "neighbours": {"Er": "8 S at 2.72 to 3.17 Å and 1 Cu at 3.08 Å", "Cu": "3 S at 2.22 Å, 2 Cu at 2.85 Å and 3 Er at 3.08 Å [CuS₃ trigonal plane]", "Si": "4 S (1 at 2.10 and 3 at 2.13 Å) [SiS₄ tetrahedron, angles 105 to 114°]", "S1": "1 Si at 2.10 Å and 3 Er at 2.93 Å", "S2": "1 Cu at 2.22 Å and 4 Er (1 at 2.72, 2 at 2.77 and 1 at 3.17 Å)", "S3": "1 Si at 2.13 Å and 3 Er (1 at 2.76, 1 at 2.85 and 1 at 2.99 Å)"}, "shortest_distances_of_other_pairs_Å": {"Er–Si": 3.54}, "lowest_mixture_of_other_formulas": [{"formula": "Er2S3", "space_group": "Ia-3", "share_of_atoms": 0.625, "formation_energy_eV_per_atom": -2.407, "structure_is_by_analogy": true}, {"formula": "Cu5Si2S7", "space_group": "C2", "share_of_atoms": 0.212, "formation_energy_eV_per_atom": -0.55, "structure_is_by_analogy": true}, {"formula": "SiS2", "space_group": "Ibam", "share_of_atoms": 0.153, "formation_energy_eV_per_atom": -0.759, "structure_is_from": "the Materials Project"}, {"formula": "Cu4Si", "space_group": "P2_13", "share_of_atoms": 0.009, "formation_energy_eV_per_atom": -0.081, "structure_is_from": "our own calculations"}], "energy_above_that_mixture_meV_per_atom": -16}, "measured": ["Measured: density 5.785 g/cm³ (hexagonal, calculated from X-ray cell)."], "structure": {"cell": {"a": 9.769, "c": 5.693}, "sites": [["Er", "6c", 0.1323, 0.358, 0], ["Cu", "2a", 0, 0, 0.4436], ["Si", "2b", "1/3", "2/3", 0.5891], ["S", "2b", "1/3", "2/3", 0.2196], ["S", "6c", 0.0982, 0.259, 0.4634], ["S", "6c", 0.1048, 0.581, 0.7393]], "relaxed_in": "r²SCAN", "before_relaxation": {"source": "a calculated one from the Materials Project", "space_group": "P6_3", "cell": {"a": 9.769, "c": 5.68}, "sites": [["Er", "6c", 0.1312, 0.3577, 0], ["Cu", "2a", 0, 0, 0.4481], ["Si", "2b", "1/3", "2/3", 0.5891], ["S", "2b", "1/3", "2/3", 0.2193], ["S", "6c", 0.0975, 0.259, 0.4658], ["S", "6c", 0.1049, 0.5814, 0.7394]]}}, "notes_on_the_results": {"notes": ["Through its 8 S, Er shares faces with 2 Er, edges with 4 Er, 1 Cu and 1 Si, and corners with 6 Er, 2 Cu and 2 Si. Through its 3 S, Cu shares edges with 3 Er, and corners with 6 Er. Through its 4 S, Si shares edges with 3 Er, and corners with 6 Er.", "The formation energy is relative to hcp Er (taken without spin, though weak 5d moments would lower that metal by about 20 meV per atom in r²SCAN with 4f frozen), fcc Cu, diamond Si and orthorhombic S₈.", "The Er₂S₃ in the mixture lies 11 meV per atom below a measured form, which is in space group P2_1/m (COD 1526828).", "The Cu₅Si₂S₇ in the mixture lies 8 meV per atom below a measured form, which is in space group Cc (COD 2107232).", "The relaxed crystal is itself among the listed phases, one from the Materials Project, and the Materials Project or the COD lists a sample in its space group.", "No moments survive from a start with parallel spins.", "The band gap is indirect, from a point near k = (0, 0, 0.29) to K. The least direct gap lies at a point near k = (0.33, 0.27, 0). Here k is in the reciprocal axes of the conventional cell."]}, "run_times": {"relaxation_and_ground_state": ["The learned potential PET-OMat, first guess at the structure, which DFT may not use (24 atoms): 12 s on 4 vCPUs (AMD EPYC).", "Our DFT code, r²SCAN single point (24 atoms, 36 k-points, spin-polarised): 41 s on 4 vCPUs (AMD EPYC).", "Our DFT code, r²SCAN single point (24 atoms, 112 k-points): 10 s on 16 vCPUs (AMD EPYC).", "Our DFT code, r²SCAN relaxation (24 atoms, 36 k-points, 6 steps): 15 s on 16 vCPUs (AMD EPYC).", "Our DFT code, r²SCAN single point with band energies, 3 runs (24 atoms, 36 k-points): from 13 s (bands at 22 k-points) to 27 s (bands at 55 k-points) on 16 vCPUs (AMD EPYC), summing to 53 s.", "Together these used 24 vCPU-minutes."]}}